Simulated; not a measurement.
{"material": "Pt₃Ga on Ge(001)", "family": "metallic compounds on silicon and germanium", "design": {"semiconductor": "Ge", "face": "(001)", "contact": "Pt3Ga"}, "name": "Pt₃Ga on Ge(001)", "semiconductor": "Ge", "semiconductor_face": "(001)", "contact": "Pt3Ga", "contact_structure": "relaxed from COD 1523390", "contact_space_group": "P4/mbm", "spin": "none, so any magnetic order is left out", "terminating_element": null, "segregated_element": null, "method": "Periodic cells of alternating semiconductor and contact, each with two interfaces and its own orientation of the contact, which takes the strain. The learned potential PET-MAD chose each cell's endings and arrangement. Our DFT code then relaxed all but the semiconductor's middle in r²SCAN (PAW, 480 eV). A barrier joins r²SCAN's Fermi level to the bulk's HSE06 band edges through the electrostatic potential in that middle, with spin–orbit coupling in the valence edge. It and the interface energy are means of the cell's two interfaces. The interface energy is against the bulk semiconductor and the strained contact, whose strain energy is the learned potential's, at the chemical potentials given, which are in the middle of any range that is left free, and against the pure element for any added atoms. That with no reservoir has each cell at the potentials that favour it least, of those that the two crystals allow. A relaxation has settled once its forces are under 0.12 eV/Å and the next step promises under 0.03 eV, or once they are under 0.35 eV/Å and two steps have gained under 0.03 eV.", "check_against_measurements": {"summary": "This method failed its comparison with measurements on such contacts. Against published barriers of 12 compound contacts on Si and Ge, half of them sputtered nitrides and most with one reading, it was 0.30 eV off (root mean square). The difference between two contacts was 0.36 eV off, which is worse than the 0.26 eV of predicting none, and had the right sign in only 7 of 18 pairs that differ by 0.2 eV or more. Three of the nitrides, including the worst miss, had an amorphous layer at the interface, which the calculation lacks, but it fails without them too. SiGe and interface energies are unchecked. So these values are this method's, and aren't known to be a real contact's.", "properties": {}}, "known_limit": "In the comparison with measurements, six of the seven contacts on Ge whose electron barriers were calculated under 0.35 eV measure 0.49 to 0.60 eV. So a low calculated electron barrier on Ge, or a high one for holes, is probably not a real contact's.", "notes": ["every interface is clean and at 0 K; the search lets the outer 3 to 4 Å of each crystal mix, which for a reactive metal can take up most or all of the contact, as that may be only 11 Å thick", "the search is short and can miss the lowest arrangement, and the barriers have no image lowering or band bending", "the k-mesh is shifted to leave out the zone's centre, so states at a band's very edge aren't sampled; a negative barrier means that the Fermi level lies in the band, and its size is rough", "VASP supplied the band edges' small steps from the k-mesh to the true extrema, and the spin–orbit shift"], "caution": "Some of these results are doubtful; see the notes after them.", "electron_barrier_eV": 0.55, "hole_barrier_eV": 0.1, "hse06_band_gap_eV": 0.65, "interface_energy_J_per_m2": -0.07, "interface_energy_with_no_reservoir_J_per_m2": 0.25, "values_are": "means over the cells", "cells_without_a_result": 0, "barrier_standard_error_eV": 0.1, "barrier_standard_error_is": "from the 0.14 eV by which such a contact's cells usually scatter", "chemical_potentials_against_the_elements_eV": {"Ge": 0.0, "Pt": -0.32, "Ga": -0.96}, "cells": [{"contact_face": "(110)", "contact_strains_percent": [3.2, 1.4], "area_angstrom2": 64.4, "formula": "Ga12Ge64Pt43", "electron_barrier_eV": 0.55, "hole_barrier_eV": 0.1, "interface_energy_J_per_m2": -0.05, "rough_electron_barriers_at_the_semiconductors_upper_and_lower_faces_from_the_field_in_its_middle_eV": [0.65, 0.45], "k_mesh": [4, 4, 1], "largest_force_eV_per_angstrom": 0.117, "relaxation_settled": true, "thickest_mixed_layer_angstrom": 1.5, "contact_atoms": 55, "contact_atoms_over_3.6_angstrom_from_the_semiconductors": 29, "structure_from_the_learned_potential": {"lattice_angstrom": [[8.027, 0.0, 0.0], [0.0, 8.027, 0.0], [-3.654, -0.625, 35.895]], "species": ["Pt", "Pt", "Pt", "Pt", "Ga", "Ga", "Ga", "Ga", "Pt", "Pt", "Pt", "Pt", "Pt", "Pt", "Pt", "Pt", "Ge", "Ge", "Ge", "Ge", "Ge", "Ge", "Ge", "Ge", "Ge", "Ge", "Ge", "Ge", "Ge", "Ge", "Ge", "Ge", "Ge", "Ge", "Ge", "Ge", "Ge", "Ge", "Ge", "Ge", "Ge", "Ge", "Ge", "Ge", "Ge", "Ge", "Ge", "Ge", "Ge", "Ge", "Ge", "Ge", "Ge", "Ge", "Ge", "Ge", "Ge", "Ge", "Ge", "Ge", "Ge", "Ge", "Ge", "Ge", "Ge", "Ge", "Ge", "Ge", "Ge", "Ge", "Ge", "Ge", "Ge", "Ge", "Ge", "Ge", "Pt", "Pt", "Pt", "Pt", "Pt", "Pt", "Ge", "Ge", "Ge", "Ge", "Pt", "Pt", "Pt", "Pt", "Ga", "Pt", "Ga", "Ga", "Ga", "Pt", "Pt", "Pt", "Pt", "Pt", "Pt", "Pt", "Pt", "Ga", "Ga", "Ga", "Ga", "Pt", "Pt", "Pt", "Pt", "Pt", "Pt", "Pt", "Pt", "Pt", "Pt", "Pt", "Pt"], "cartesian_positions_angstrom": [[7.985, 6.027, -14.961], [4.059, 6.04, -14.965], [0.518, 2.024, -14.918], [3.49, 2.017, -14.923], [6.022, 7.887, -14.928], [6.02, 4.182, -14.929], [2.006, 7.94, -14.927], [2.009, 4.133, -14.936], [6.018, 2.018, -13.508], [2.01, 6.032, -13.118], [6.021, 6.033, -12.992], [8.034, 4.025, -12.984], [8.035, 0.014, -12.986], [4.011, 4.022, -12.989], [4.008, 0.017, -12.983], [2.004, 2.015, -12.519], [7.708, 2.023, -11.589], [4.333, 2.023, -11.58], [3.985, 6.034, -11.485], [8.061, 6.035, -11.482], [2.027, 2.014, -10.062], [6.025, 6.025, -10.001], [2.013, 6.027, -9.97], [6.029, 2.011, -9.797], [2.015, 3.993, -8.597], [2.014, 0.034, -8.598], [6.028, 4.063, -8.502], [6.026, 7.987, -8.502], [0.03, 4.019, -7.114], [3.997, 8.029, -7.114], [0.028, 8.029, -7.115], [3.998, 4.019, -7.114], [4.002, 6.024, -5.682], [4.012, 2.01, -5.684], [0.014, 6.024, -5.682], [0.004, 2.01, -5.684], [6.02, 2.007, -4.257], [6.02, 6.02, -4.257], [2.007, 2.007, -4.257], [2.007, 6.02, -4.257], [6.02, 4.013, -2.838], [6.02, 8.027, -2.838], [2.007, 4.013, -2.838], [2.007, 8.027, -2.838], [0.0, 0.0, -1.419], [0.0, 4.013, -1.419], [4.013, 0.0, -1.419], [4.013, 4.013, -1.419], [0.0, 2.007, 0.0], [0.0, 6.02, 0.0], [4.013, 2.007, 0.0], [4.013, 6.02, 0.0], [2.007, 6.02, 1.419], [2.007, 2.007, 1.419], [6.02, 6.02, 1.419], [6.02, 2.007, 1.419], [2.007, 8.027, 2.838], [2.007, 4.013, 2.838], [6.02, 8.027, 2.838], [6.02, 4.013, 2.838], [4.013, 4.013, 4.257], [4.013, 0.0, 4.257], [8.027, 4.013, 4.257], [8.027, 0.0, 4.257], [4.07, 6.015, 5.697], [3.99, 2.011, 5.729], [8.02, 6.02, 5.663], [7.994, 2.005, 5.677], [2.012, 5.959, 7.027], [1.934, 1.944, 7.138], [6.026, 2.035, 7.152], [6.075, 6.037, 7.162], [1.925, 7.891, 8.485], [1.869, 3.988, 8.479], [5.871, 0.041, 8.569], [6.306, 4.043, 8.581], [3.85, 0.103, 9.875], [0.145, 4.206, 10.205], [2.753, 3.805, 10.731], [1.197, 7.176, 10.763], [5.407, 4.416, 10.818], [6.481, 0.427, 10.952], [0.39, 1.899, 10.981], [4.608, 2.121, 11.047], [3.461, 6.08, 11.032], [7.058, 6.142, 11.272], [2.451, 1.358, 12.131], [0.418, 5.398, 13.136], [4.282, 5.411, 13.223], [7.802, 1.511, 13.323], [6.368, 3.649, 13.342], [4.981, 1.49, 13.375], [2.352, 3.586, 13.454], [2.297, 7.241, 13.454], [6.332, 7.398, 13.581], [2.362, 1.406, 14.855], [6.377, 5.406, 15.173], [0.374, 3.394, 15.205], [4.335, 7.455, 15.223], [4.355, 3.381, 15.264], [0.346, 7.456, 15.205], [2.36, 5.436, 15.292], [6.378, 1.397, 15.78], [2.364, 3.482, 17.167], [2.35, 7.344, 17.197], [6.37, 7.266, 17.184], [6.382, 3.565, 17.174], [0.321, 5.408, 17.143], [4.416, 5.421, 17.154], [3.892, 1.382, 17.17], [0.824, 1.407, 17.148], [6.374, 1.399, 18.601], [2.368, 5.404, 19.003], [4.367, 3.349, 19.061], [0.364, 7.467, 19.054], [0.358, 3.351, 19.064], [4.368, 7.463, 19.076], [6.382, 5.412, 19.095], [2.358, 1.395, 19.542]]}, "structure_relaxed_in_r2scan": {"lattice_angstrom": [[8.027, 0.0, 0.0], [0.0, 8.027, 0.0], [-3.643, -0.628, 35.837]], "species": ["Pt", "Pt", "Pt", "Pt", "Ga", "Ga", "Ga", "Ga", "Pt", "Pt", "Pt", "Pt", "Pt", "Pt", "Pt", "Pt", "Ge", "Ge", "Ge", "Ge", "Ge", "Ge", "Ge", "Ge", "Ge", "Ge", "Ge", "Ge", "Ge", "Ge", "Ge", "Ge", "Ge", "Ge", "Ge", "Ge", "Ge", "Ge", "Ge", "Ge", "Ge", "Ge", "Ge", "Ge", "Ge", "Ge", "Ge", "Ge", "Ge", "Ge", "Ge", "Ge", "Ge", "Ge", "Ge", "Ge", "Ge", "Ge", "Ge", "Ge", "Ge", "Ge", "Ge", "Ge", "Ge", "Ge", "Ge", "Ge", "Ge", "Ge", "Ge", "Ge", "Ge", "Ge", "Ge", "Ge", "Pt", "Pt", "Pt", "Pt", "Pt", "Pt", "Ge", "Ge", "Ge", "Ge", "Pt", "Pt", "Pt", "Pt", "Ga", "Pt", "Ga", "Ga", "Ga", "Pt", "Pt", "Pt", "Pt", "Pt", "Pt", "Pt", "Pt", "Ga", "Ga", "Ga", "Ga", "Pt", "Pt", "Pt", "Pt", "Pt", "Pt", "Pt", "Pt", "Pt", "Pt", "Pt", "Pt"], "cartesian_positions_angstrom": [[7.68, 6.022, -14.92], [4.363, 6.03, -14.926], [0.424, 2.013, -14.92], [3.588, 2.007, -14.921], [6.026, 7.945, -14.863], [6.02, 4.107, -14.865], [2.005, 8.05, -14.879], [2.01, 3.998, -14.887], [6.021, 2.014, -13.453], [2.008, 6.023, -13.376], [6.019, 6.02, -12.63], [8.039, 4.025, -12.972], [8.039, -0.001, -12.977], [4.003, 4.022, -12.977], [4.008, 0.001, -12.976], [2.006, 2.014, -12.574], [7.747, 2.011, -11.561], [4.299, 2.011, -11.555], [3.771, 6.025, -11.515], [8.27, 6.026, -11.511], [2.033, 2.013, -10.082], [6.023, 6.024, -10.095], [2.009, 6.025, -9.818], [6.028, 2.011, -9.816], [2.007, 3.955, -8.553], [2.007, 0.068, -8.554], [6.021, 4.084, -8.557], [6.02, 7.963, -8.558], [-0.0, 4.014, -7.121], [4.015, 8.031, -7.121], [-0.0, 8.03, -7.122], [4.015, 4.014, -7.121], [4.003, 6.022, -5.689], [4.025, 2.009, -5.688], [0.01, 6.022, -5.689], [-0.011, 2.008, -5.688], [6.02, 2.007, -4.257], [6.02, 6.02, -4.257], [2.007, 2.007, -4.257], [2.007, 6.02, -4.257], [6.02, 4.013, -2.838], [6.02, 8.027, -2.838], [2.007, 4.013, -2.838], [2.007, 8.027, -2.838], [0.0, 0.0, -1.419], [0.0, 4.013, -1.419], [4.013, 0.0, -1.419], [4.013, 4.013, -1.419], [0.0, 2.007, 0.0], [0.0, 6.02, 0.0], [4.013, 2.007, 0.0], [4.013, 6.02, 0.0], [2.007, 6.02, 1.419], [2.007, 2.007, 1.419], [6.02, 6.02, 1.419], [6.02, 2.007, 1.419], [2.007, 8.027, 2.838], [2.007, 4.013, 2.838], [6.02, 8.027, 2.838], [6.02, 4.013, 2.838], [4.013, 4.013, 4.257], [4.013, 0.0, 4.257], [8.027, 4.013, 4.257], [8.027, 0.0, 4.257], [4.063, 6.018, 5.693], [3.999, 2.015, 5.727], [8.014, 6.018, 5.661], [7.998, 2.008, 5.673], [2.009, 5.973, 7.034], [1.941, 1.957, 7.141], [6.033, 2.059, 7.154], [6.065, 6.027, 7.167], [1.879, 7.908, 8.497], [1.834, 4.002, 8.472], [5.864, 0.054, 8.532], [6.335, 4.05, 8.608], [3.849, 0.073, 9.833], [0.169, 4.266, 10.241], [2.802, 3.788, 10.673], [1.201, 7.188, 10.776], [5.432, 4.41, 10.866], [6.469, 0.398, 10.934], [0.335, 1.924, 10.967], [4.591, 2.078, 11.065], [3.419, 6.077, 11.085], [7.067, 6.134, 11.372], [2.406, 1.392, 12.132], [0.533, 5.419, 13.128], [4.173, 5.34, 13.249], [7.818, 1.527, 13.32], [6.347, 3.612, 13.291], [4.949, 1.482, 13.386], [2.354, 3.57, 13.503], [2.326, 7.234, 13.506], [6.372, 7.474, 13.628], [2.389, 1.385, 14.868], [6.394, 5.396, 14.993], [0.386, 3.398, 15.192], [4.338, 7.413, 15.214], [4.379, 3.38, 15.281], [0.386, 7.426, 15.226], [2.362, 5.417, 15.459], [6.392, 1.373, 15.773], [2.378, 3.385, 17.126], [2.375, 7.41, 17.175], [6.396, 7.278, 17.213], [6.395, 3.516, 17.191], [0.103, 5.383, 17.125], [4.664, 5.408, 17.131], [3.96, 1.374, 17.161], [0.795, 1.394, 17.127], [6.393, 1.387, 18.62], [2.381, 5.382, 18.689], [4.385, 3.38, 19.029], [0.376, 7.416, 19.02], [0.376, 3.375, 19.029], [4.383, 7.41, 19.037], [6.394, 5.397, 19.365], [2.375, 1.385, 19.468]]}}, {"contact_face": "(001)", "contact_strains_percent": [3.2, 3.2], "area_angstrom2": 64.4, "formula": "Ga12Ge64Pt45", "electron_barrier_eV": 0.55, "hole_barrier_eV": 0.1, "interface_energy_J_per_m2": -0.08, "rough_electron_barriers_at_the_semiconductors_upper_and_lower_faces_from_the_field_in_its_middle_eV": [0.5, 0.61], "k_mesh": [4, 4, 1], "largest_force_eV_per_angstrom": 0.118, "relaxation_settled": true, "thickest_mixed_layer_angstrom": 2.8, "contact_atoms": 57, "contact_atoms_over_3.6_angstrom_from_the_semiconductors": 28, "structure_from_the_learned_potential": {"lattice_angstrom": [[8.027, 0.0, 0.0], [0.0, 8.027, 0.0], [-3.688, -2.463, 36.06]], "species": ["Ga", "Ga", "Ga", "Ga", "Pt", "Pt", "Pt", "Pt", "Pt", "Pt", "Ge", "Ge", "Pt", "Ge", "Pt", "Ge", "Pt", "Pt", "Pt", "Ge", "Pt", "Ge", "Ge", "Pt", "Ge", "Ge", "Ge", "Ge", "Ge", "Ge", "Ge", "Ge", "Ge", "Ge", "Ge", "Ge", "Ge", "Ge", "Ge", "Ge", "Ge", "Ge", "Ge", "Ge", "Ge", "Ge", "Ge", "Ge", "Ge", "Ge", "Ge", "Ge", "Ge", "Ge", "Ge", "Ge", "Ge", "Ge", "Ge", "Ge", "Ge", "Ge", "Ge", "Ge", "Ge", "Ge", "Ge", "Ge", "Ge", "Ge", "Ge", "Ge", "Ge", "Ge", "Ge", "Ge", "Ge", "Ge", "Ge", "Ge", "Ge", "Pt", "Pt", "Pt", "Pt", "Pt", "Pt", "Pt", "Pt", "Ga", "Ga", "Ga", "Ga", "Pt", "Pt", "Pt", "Pt", "Pt", "Pt", "Pt", "Pt", "Pt", "Pt", "Pt", "Pt", "Pt", "Pt", "Pt", "Pt", "Ga", "Ga", "Ga", "Ga", "Pt", "Pt", "Pt", "Pt", "Pt", "Pt", "Pt", "Pt"], "cartesian_positions_angstrom": [[5.667, 0.315, -15.191], [1.692, 0.388, -15.157], [1.694, 4.506, -15.172], [5.687, 4.454, -14.925], [7.637, 2.575, -14.813], [3.647, 6.543, -14.835], [3.592, 2.688, -14.721], [7.689, 6.467, -14.718], [5.543, 1.589, -13.127], [1.618, 1.578, -12.962], [7.617, 0.124, -12.943], [3.644, 0.022, -12.914], [2.099, 5.317, -12.826], [0.086, 3.799, -12.817], [4.879, 5.352, -12.679], [3.567, 3.282, -12.246], [7.538, 5.96, -11.788], [6.339, 3.485, -11.057], [6.251, 0.295, -10.771], [0.147, 1.854, -10.767], [3.493, 7.202, -10.642], [1.51, 5.825, -10.362], [5.597, 5.926, -10.239], [2.491, 1.969, -10.155], [4.89, 2.02, -9.622], [1.963, 3.92, -8.757], [2.154, 0.054, -8.644], [5.948, 4.112, -8.515], [6.041, 0.018, -8.344], [8.041, 3.972, -7.194], [3.893, 4.096, -7.151], [0.129, 8.001, -7.146], [3.994, 8.021, -7.011], [4.0, 6.018, -5.643], [4.004, 2.071, -5.689], [0.023, 5.983, -5.72], [0.01, 1.992, -5.705], [6.02, 2.007, -4.257], [6.02, 6.02, -4.257], [2.007, 2.007, -4.257], [2.007, 6.02, -4.257], [6.02, 4.013, -2.838], [6.02, 8.027, -2.838], [2.007, 4.013, -2.838], [2.007, 8.027, -2.838], [0.0, 0.0, -1.419], [0.0, 4.013, -1.419], [4.013, 0.0, -1.419], [4.013, 4.013, -1.419], [0.0, 2.007, 0.0], [0.0, 6.02, 0.0], [4.013, 2.007, 0.0], [4.013, 6.02, 0.0], [2.007, 6.02, 1.419], [2.007, 2.007, 1.419], [6.02, 6.02, 1.419], [6.02, 2.007, 1.419], [2.007, 8.027, 2.838], [2.007, 4.013, 2.838], [6.02, 8.027, 2.838], [6.02, 4.013, 2.838], [4.013, 4.013, 4.257], [4.013, 0.0, 4.257], [8.027, 4.013, 4.257], [8.027, 0.0, 4.257], [4.007, 6.019, 5.688], [4.007, 2.006, 5.688], [8.025, 6.019, 5.688], [8.025, 2.006, 5.688], [6.015, 2.003, 7.116], [6.014, 6.011, 7.116], [2.001, 1.997, 7.126], [2.002, 6.017, 7.125], [6.01, 8.019, 8.531], [6.01, 4.006, 8.544], [1.997, 4.007, 8.543], [1.996, 8.019, 8.557], [3.996, 4.008, 10.048], [8.015, 4.011, 10.048], [4.013, 8.023, 10.049], [7.998, 8.022, 10.048], [8.011, 2.004, 11.541], [3.999, 6.016, 11.542], [3.996, 2.003, 11.544], [8.006, 6.017, 11.546], [1.989, 8.025, 11.634], [1.99, 4.01, 11.662], [6.004, 4.01, 11.65], [6.003, 8.024, 11.677], [1.994, 6.03, 13.339], [1.992, 1.997, 13.348], [6.009, 2.015, 13.35], [6.001, 6.008, 13.348], [-0.008, 0.007, 13.582], [3.983, 8.024, 13.579], [3.999, 4.008, 13.582], [8.007, 4.009, 13.58], [7.501, 6.018, 15.407], [3.489, 1.999, 15.419], [1.989, 4.526, 15.405], [5.996, 0.506, 15.413], [6.003, 3.507, 15.419], [1.987, 7.52, 15.414], [0.5, 2.007, 15.419], [4.5, 6.018, 15.411], [8.023, 4.017, 17.254], [3.985, -0.014, 17.297], [3.988, 4.015, 17.266], [8.016, -0.012, 17.272], [5.996, 6.066, 17.432], [2.003, 1.969, 17.452], [5.992, 1.997, 17.453], [2.01, 6.029, 17.458], [8.023, 2.031, 19.195], [3.995, 6.03, 19.274], [5.997, 4.036, 19.197], [1.963, 0.021, 19.306], [1.997, 3.974, 19.239], [6.004, 0.006, 19.263], [8.011, 6.05, 19.212], [3.993, 2.036, 19.25]]}, "structure_relaxed_in_r2scan": {"lattice_angstrom": [[8.027, 0.0, 0.0], [0.0, 8.027, 0.0], [-3.752, -2.412, 36.009]], "species": ["Ga", "Ga", "Ga", "Ga", "Pt", "Pt", "Pt", "Pt", "Pt", "Pt", "Ge", "Ge", "Pt", "Ge", "Pt", "Ge", "Pt", "Pt", "Pt", "Ge", "Pt", "Ge", "Ge", "Pt", "Ge", "Ge", "Ge", "Ge", "Ge", "Ge", "Ge", "Ge", "Ge", "Ge", "Ge", "Ge", "Ge", "Ge", "Ge", "Ge", "Ge", "Ge", "Ge", "Ge", "Ge", "Ge", "Ge", "Ge", "Ge", "Ge", "Ge", "Ge", "Ge", "Ge", "Ge", "Ge", "Ge", "Ge", "Ge", "Ge", "Ge", "Ge", "Ge", "Ge", "Ge", "Ge", "Ge", "Ge", "Ge", "Ge", "Ge", "Ge", "Ge", "Ge", "Ge", "Ge", "Ge", "Ge", "Ge", "Ge", "Ge", "Pt", "Pt", "Pt", "Pt", "Pt", "Pt", "Pt", "Pt", "Ga", "Ga", "Ga", "Ga", "Pt", "Pt", "Pt", "Pt", "Pt", "Pt", "Pt", "Pt", "Pt", "Pt", "Pt", "Pt", "Pt", "Pt", "Pt", "Pt", "Ga", "Ga", "Ga", "Ga", "Pt", "Pt", "Pt", "Pt", "Pt", "Pt", "Pt", "Pt"], "cartesian_positions_angstrom": [[5.679, 0.345, -15.197], [1.74, 0.33, -15.151], [1.791, 4.5, -15.169], [5.625, 4.476, -14.821], [7.623, 2.6, -14.83], [3.683, 6.563, -14.802], [3.642, 2.602, -14.72], [7.914, 6.455, -14.723], [5.596, 1.59, -13.119], [1.596, 1.625, -12.987], [7.65, 0.097, -12.969], [3.66, 0.083, -12.909], [2.037, 5.437, -12.839], [0.032, 3.876, -12.887], [4.781, 5.401, -12.519], [3.525, 3.313, -12.289], [7.506, 5.974, -11.744], [6.392, 3.479, -11.069], [6.262, 0.294, -10.792], [0.153, 1.839, -10.823], [3.463, 7.244, -10.639], [1.535, 5.777, -10.38], [5.592, 5.946, -10.128], [2.487, 1.986, -10.19], [4.902, 2.013, -9.657], [1.954, 3.886, -8.729], [2.145, 0.109, -8.646], [5.928, 4.052, -8.523], [6.008, -0.033, -8.363], [8.027, 3.952, -7.192], [3.886, 4.081, -7.14], [0.113, 7.986, -7.16], [3.97, 8.036, -7.01], [3.991, 6.02, -5.649], [4.0, 2.065, -5.678], [0.022, 5.972, -5.727], [0.014, 1.976, -5.708], [6.02, 2.007, -4.257], [6.02, 6.02, -4.257], [2.007, 2.007, -4.257], [2.007, 6.02, -4.257], [6.02, 4.013, -2.838], [6.02, 8.027, -2.838], [2.007, 4.013, -2.838], [2.007, 8.027, -2.838], [0.0, 0.0, -1.419], [0.0, 4.013, -1.419], [4.013, 0.0, -1.419], [4.013, 4.013, -1.419], [0.0, 2.007, 0.0], [0.0, 6.02, 0.0], [4.013, 2.007, 0.0], [4.013, 6.02, 0.0], [2.007, 6.02, 1.419], [2.007, 2.007, 1.419], [6.02, 6.02, 1.419], [6.02, 2.007, 1.419], [2.007, 8.027, 2.838], [2.007, 4.013, 2.838], [6.02, 8.027, 2.838], [6.02, 4.013, 2.838], [4.013, 4.013, 4.257], [4.013, 0.0, 4.257], [8.027, 4.013, 4.257], [8.027, 0.0, 4.257], [4.01, 6.019, 5.698], [4.013, 2.006, 5.698], [8.026, 6.019, 5.698], [8.024, 2.006, 5.698], [6.017, 2.049, 7.126], [6.018, 5.973, 7.126], [2.004, 1.957, 7.124], [2.004, 6.061, 7.126], [6.011, 8.024, 8.428], [6.017, 4.011, 8.65], [2.005, 4.007, 8.425], [1.997, 8.023, 8.649], [3.847, 4.001, 10.048], [8.183, 4.002, 10.044], [4.161, 8.015, 10.044], [7.858, 8.017, 10.046], [8.008, 1.994, 11.555], [3.994, 6.006, 11.553], [4.017, 1.991, 11.557], [8.028, 6.007, 11.55], [1.994, 8.027, 11.354], [2.002, 3.973, 11.844], [6.014, 4.008, 11.345], [6.007, 7.99, 11.846], [1.992, 6.141, 13.274], [1.997, 1.855, 13.286], [6.016, 2.136, 13.284], [6.016, 5.867, 13.285], [0.122, -0.01, 13.575], [3.863, 8.009, 13.576], [4.148, 4.0, 13.575], [7.886, 4.007, 13.577], [7.461, 6.05, 15.402], [3.462, 2.023, 15.389], [2.004, 4.557, 15.266], [6.003, 0.554, 15.279], [6.02, 3.49, 15.515], [1.985, 7.489, 15.496], [0.538, 2.032, 15.392], [4.536, 6.049, 15.382], [8.13, 4.043, 17.225], [4.028, 0.003, 17.263], [3.922, 4.063, 17.223], [7.98, 0.042, 17.237], [5.974, 6.118, 17.422], [2.009, 2.026, 17.43], [5.991, 1.902, 17.421], [2.014, 5.934, 17.438], [8.015, 2.07, 19.181], [3.956, 6.064, 19.257], [6.022, 4.064, 19.05], [1.958, 0.1, 19.23], [2.037, 3.944, 19.318], [5.992, 0.025, 19.27], [8.025, 6.088, 19.142], [4.031, 2.075, 19.179]]}}], "notes_on_the_results": {"notes": ["at hole barriers under 0.02 eV the Fermi level is inside r²SCAN's own valence band, whose holes may hold the barrier up", "in all of its cells the two crystals have mixed, so the interface isn't abrupt: the barrier there is that of the mixed layer found, and not of the contact's own crystal and face, and the interface energy includes the heat of that reaction, as far as this thin cell and short search let it go", "the search could add or remove atoms at the chemical potentials given, as if from a reservoir, and the interface energy includes what that gained; had the two crystals been their only source, with pure elements left over, the same cells would give 0.25 J/m², or less if those elements reacted in turn"]}, "run_times": ["structure search with the learned potential PET-MAD, 2 runs (119 to 121 atoms): 727 to 996 s each on 16 vCPUs (AMD EPYC).", "r²SCAN relaxation in our DFT code, 2 runs (119 to 121 atoms): 168 to 286 s each on 16 vCPUs (AMD EPYC).", "r²SCAN single point in our DFT code (119 atoms): 581 s on 16 vCPUs (AMD EPYC).", "r²SCAN single point in our DFT code (121 atoms): 252 s on 16 vCPUs (AMD EPYC)."]}